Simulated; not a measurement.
{"formula": "Mg6RhSn2", "space_group": "P-62m", "property": "electric field gradients and quadrupole couplings", "method": {"name": "r²SCAN", "program": "dft", "known_error": "In our tests on 74 crystals, 83 quadrupole couplings of various elements lay typically 10% from the measured ones, and within 25% four times in five, though small ones can be far off."}, "notes": ["The gradients are for atoms at rest. Vzz is the tensor's principal value of largest size. A coupling is the size of eQVzz/h, for the isotope's tabulated quadrupole moment Q (Stone, IAEA, INDC(NDS)-0833, 2021). A site's number counts its element's sites in the structure's order.", "Spin–orbit coupling is left out, which can move the gradients at and beside Sn. In our tests it moved some heavy elements' by next to nothing, and Bi's in Bi₂Se₃ by over half."], "caution": "Some of these results are doubtful; see the notes after them.", "values": {"sites": {"Mg1": {"Vzz_1e21_V_per_m2": -0.8, "asymmetry": 0.59, "Vzz_axis": "at right angles to c (towards a neighbouring Rh)", "isotope": "25Mg", "quadrupole_coupling_size_MHz": 3.87, "highest_NQR_line_MHz": 1.1}, "Mg2": {"Vzz_1e21_V_per_m2": 0.69, "asymmetry": 0.25, "Vzz_axis": "at right angles to c", "isotope": "25Mg", "quadrupole_coupling_size_MHz": 3.31, "highest_NQR_line_MHz": 0.981}, "Rh": {"Vzz_1e21_V_per_m2": 2.16, "asymmetry": 0.0}, "Sn": {"Vzz_1e21_V_per_m2": 21.9, "asymmetry": 0.0}}}, "structure": {"cell": {"a": 8.032, "c": 3.366}, "sites": [["Mg", "3f", 0.3576, 0, 0], ["Mg", "3g", 0.7462, 0, 0.5], ["Rh", "1a", 0, 0, 0], ["Sn", "2d", "1/3", "2/3", 0.5]], "relaxed_in": "r²SCAN", "starting_structure": "a calculated one from the Alexandria database"}, "ground_state": {"method": "r²SCAN", "program": "dft", "energy_above_hull_meV_per_atom": 41, "magnetic_order": "none"}, "notes_on_the_results": {"notes": ["At Rh and Sn, a coarser mesh of k-points may change the gradient by up to a quarter, or by 0.04 × 10²¹ V/m² where it is small."]}, "run_times": {"this_property": ["r²SCAN single point with electric field gradients (9 atoms, 2,400 k-points): 16 s on 16 vCPUs (AMD EPYC).", "r²SCAN single point with electric field gradients (9 atoms, 1,216 k-points): 35 s on 4 vCPUs (AMD EPYC).", "Together these used 6.6 vCPU-minutes."]}}